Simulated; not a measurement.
{"formula": "Ge2P2S6", "space_group": "Pc", "property": "piezoelectric response", "method": {"name": "r²SCAN+rVV10, from the Berry phases and stresses of strained cells, the Born charges and the vibrations at Γ, at 0 K, with the response to a field in r²SCAN", "program": "dft", "known_error": "In our tests of r²SCAN on three crystals like wurtzite, d₃₃ was 2 to 20% from the measured one, and a soft crystal's coefficients, or those whose electrons' and atoms' parts largely cancel, can be much further off."}, "notes": ["The coefficients are the independent ones of one domain, in Voigt's notation, with x along a and y in the plane of a and b. e is for a held strain, and d for a free crystal. Both change sign in the inverted crystal.", "The remaining notes are on the crystal's structure and ground state.", "The gap in r²SCAN+rVV10 is typically 20 to 30% too narrow, by our tests."], "caution": "Some of these results are doubtful; see the notes after them.", "values": {"largest_longitudinal_e_C_per_m2": 0.87, "largest_longitudinal_d_pC_per_N": 33.9, "largest_shear_d_pC_per_N": null, "size_of_hydrostatic_d_pC_per_N": 35.8, "largest_longitudinal_g_mV_m_per_N": 327, "largest_thickness_coupling_k2_percent": 9.3, "largest_shear_thickness_coupling_k2_percent": null, "largest_clamped_film_e31f_C_per_m2": 0.48, "largest_harvesting_figure_GPa": 1.7, "e_C_per_m2": {"e11": -0.85, "e12": -0.2, "e13": -0.32, "e15": -0.29, "e24": -0.06, "e26": -0.22, "e31": 0.29, "e32": -0.16, "e33": -0.26, "e35": 0.08}, "d_pC_per_N": null, "elastic_constants_GPa": {"C11": 61.5, "C12": 10.1, "C13": 6.9, "C22": 29.1, "C23": 13.7, "C33": 26.6, "C44": 16.0, "C55": 14.9, "C66": 10.9, "C15": -3.2, "C25": -1.3, "C35": -10.6, "C46": -1.5}}, "structure": {"cell": {"a": 6.398, "b": 7.442, "c": 11.456, "beta": 123.29}, "sites": [["Ge", "2a", 0, 0.0947, 0], ["Ge", "2a", 0.4294, 0.3554, 0.4645], ["P", "2a", 0.8321, 0.1365, 0.2346], ["P", "2a", 0.8292, 0.3556, 0.3659], ["S", "2a", 0.0524, 0.4567, 0.8591], ["S", "2a", 0.2018, 0.0715, 0.3388], ["S", "2a", 0.4757, 0.4519, 0.276], ["S", "2a", 0.649, 0.0689, 0.7574], ["S", "2a", 0.6759, 0.2262, 0.0384], ["S", "2a", 0.9667, 0.2328, 0.5529]], "relaxed_in": "r²SCAN+rVV10", "starting_structure": "a guess, made by putting other elements into another crystal's structure, and relaxing or resizing it with learned potentials"}, "ground_state": {"method": "r²SCAN+rVV10", "program": "dft", "energy_above_hull_meV_per_atom": 19, "magnetic_order": "none"}, "notes_on_the_results": {"notes": ["The longitudinal e is largest in size along (x, y, z) = (0.99, 0.00, 0.13), at −0.87 C/m². Of that, +0.11 comes from the electrons with the atoms held, and −0.98 from the atoms' shifts.", "A plate's most nearly longitudinal thickness vibration has a coupling k² of up to 9.3%, with the plate's normal along (x, y, z) = (0.43, 0.00, 0.90). Along it, the static permittivity with the cell held is 9.2, and the stiffness against stretching is 16 GPa. A shear thickness vibration's k² is too unsure to count as a result, since a small error in the forces would change it by more than a quarter.", "In a film that its substrate holds in the plane, the transverse coefficient e₃₁,f, which is the charge on its faces for a stretch in the plane, is up to 0.48 C/m² in size, with the film's normal along (x, y, z) = (−0.33, 0.00, 0.95). With that normal, e₃₁,f is +0.48 C/m² for a stretch along (x, y, z) = (0.95, 0.00, 0.33), against +0.01 for one across that. Of the +0.48, −0.01 comes from the electrons with the atoms held, and +0.49 from the atoms' shifts, to which the vibration at 48 cm⁻¹ (57% Ge and 35% S, by kinetic energy) gives +0.31. The harvesting figure e₃₁,f²/ε is up to 1.7 GPa, with the normal along (x, y, z) = (−0.24, 0.00, 0.97), where e₃₁,f is 0.47 C/m² in size and the film's relative permittivity is 15.0.", "The strain coefficients d are too unsure to count one by one, since together they would change by more than a quarter with C₁₁, C₂₂, … C₆₆ each 1 GPa stiffer and the vibrations stiffer by their likely error. Most of that change comes from the vibrations, the lowest of which is at 48 cm⁻¹. So stiffened, the largest shear coefficient would be 34.3 pC/N. The largest longitudinal d is less sensitive, and is 33.9 pC/N in size, with the field along (x, y, z) = (0.75, 0.00, 0.66). A plate's largest voltage coefficient g is less sensitive, and is 327 mV m/N in size, with the field along (x, y, z) = (0.61, 0.00, 0.79). The hydrostatic coefficient, which is the polarisation that an equal pressure on all sides gives, is less sensitive, and is 35.8 pC/N in size.", "Those oversensitive figures came out as follows: the shear k² 9.8% and the largest shear coefficient 49.9 pC/N."]}, "run_times": {"this_property": ["r²SCAN+rVV10 finite-difference Γ-point phonons with their ground state (20 atoms, 36 k-points): 6.3 min on 16 vCPUs (Intel Xeon).", "r²SCAN DFPT permittivity and Born charges with their ground state (20 atoms, 36 k-points, further k-points of its own for the field's response): 48 s on 16 vCPUs (Intel Xeon).", "r²SCAN+rVV10 single point with Berry-phase polarisation, 9 runs (20 atoms, 48 k-points): 9 to 22 s each on 16 vCPUs, summing to 2.4 min.", "Together these used 2.5 vCPU-hours."]}}